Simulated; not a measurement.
{"formula": "Ag3MoO3F3", "space_group": "R3", "property": "elastic stiffness", "method": {"name": "r²SCAN, from the stresses under strains of about 1% with the atoms relaxed, at 0 K", "program": "dft", "known_error": "In our tests of r²SCAN on semiconductors and insulators without moments, the bulk modulus was typically 6% from the measured one (167 crystals), and the shear modulus 4%, mostly too high (57)."}, "notes": ["The constants are the independent ones, in Voigt's notation, with x along a and y in the plane of a and b.", "The first three moduli are a polycrystal's, as Hill's means of Reuss's and Voigt's bounds, and they give the sound speeds and the Debye temperature. The hydrostatic bulk modulus is a single crystal's, in the limit of zero pressure. The minimum conductivity is Cahill's estimate of what vibrations alone would carry in the same solid fully disordered, at high temperature, and isn't the crystal's.", "An elastically stable crystal can still have unstable vibrations.", "The remaining notes are on the crystal's structure and ground state.", "r²SCAN puts Cu's and Ag's filled d levels too high, so such a compound's gap is typically 0.8 to 1.5 eV too narrow, and can close."], "caution": "Some of these results are doubtful; see the notes after them.", "structure": {"cell": {"a": 5.918, "c": 13.725}, "sites": [["Ag", "3a", 0, 0, 0], ["Ag", "3a", 0, 0, 0.2258], ["Ag", "3a", 0, 0, 0.4858], ["Mo", "3a", 0, 0, 0.7522], ["O", "9b", 0.0285, 0.2842, 0.8062], ["F", "9b", 0.0928, 0.6929, 0.313]], "relaxed_in": "r²SCAN", "starting_structure": "a calculated one from the Open Quantum Materials Database"}, "values": {"bulk_modulus_GPa": 61.7, "shear_modulus_GPa": 10.9, "young_modulus_GPa": 31.0, "poisson_ratio": 0.42, "elastically_stable": true, "elastic_constants_GPa": {"C11": 110, "C12": 86.4, "C13": 48.7, "C33": 52.5, "C44": 9.6, "C14": -1.6, "C15": -3.9}, "density_g_per_cm3": 6.28, "hydrostatic_bulk_modulus_GPa": 52.2, "bulk_modulus_bounds_GPa": [52.2, 71.2], "shear_modulus_bounds_GPa": [9.6, 12.2], "universal_anisotropy_index": 1.7, "bulk_over_shear_modulus": 5.65, "young_moduli_along_x_y_z_GPa": [34.2, 34.2, 28.4], "linear_compressibilities_along_x_y_z_per_TPa": [0.68, 0.68, 17.8], "longitudinal_sound_speed_km_per_s": 3.49, "transverse_sound_speed_km_per_s": 1.32, "mean_sound_speed_km_per_s": 1.5, "debye_temperature_K": 185, "minimum_lattice_thermal_conductivity_W_per_m_K": 0.59}, "ground_state": {"method": "r²SCAN", "program": "dft", "energy_above_hull_meV_per_atom": 0, "magnetic_order": "none"}, "notes_on_the_results": {"notes": ["The crystal is so anisotropic that its polycrystal's bulk modulus, and what follows from that, is only a rough guide."]}, "run_times": {"this_property": ["r²SCAN relaxation in a fixed cell for the elastic constants, 4 runs (10 atoms, 5×5×5 k-mesh): from 18 s (5 steps) to 23 s (6 steps) on 16 vCPUs (AMD EPYC), summing to 80 s.", "r²SCAN relaxation in a fixed cell for the elastic constants (10 atoms, 5×5×5 k-mesh, 4 steps): 26 s on 4 vCPUs (AMD EPYC).", "Together these used 23 vCPU-minutes."]}}